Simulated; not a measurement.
{"formula": "AgCd2AlSe4", "space_group": "I-42m", "property": "relaxed structure and formation energy", "method": {"name": "r²SCAN+rVV10", "program": "dft", "known_error": "On compounds with a large volume per atom in our tests, it missed measured formation enthalpies by 0.06 eV per atom and volumes by 1.7% on average. Its competing phases and elements may have used any of our builds. Put on one zero, their energies agreed within 0.13 meV per atom in nine of ten, but about one magnetic run in fifty ended in another state."}, "notes": ["A learned potential took the relaxation's first steps, and DFT finished it. No distortion of lower symmetry was looked for, except any that an order of spins or orbitals brings, so the crystal may be unstable against one.", "The hull is built from a list of measured and predicted phases of these elements, in the same method. Most of those were relaxed by a learned potential and then loosely by DFT, which in a few left the potential's cell as it was.", "In our tests the cohesive energies of 22 transition metals missed by 0.4 eV per atom on average, and a compound carries its elements' errors in proportion.", "The formation energy is relative to fcc Ag, hcp Cd, fcc Al and trigonal Se.", "Our list of phases has no other structure of this formula, so none was compared.", "r²SCAN+rVV10 puts Cu's and Ag's filled d levels too high, so such a compound's gap is typically 0.6 to 1.1 eV too narrow, and can close."], "values": {"formation_energy_eV_per_atom": -0.72, "energy_above_hull_meV_per_atom": 0, "cohesive_energy_eV_per_atom": 3.27, "band_gap_eV": 1.29, "gap_is_direct": true, "least_direct_gap_eV": 1.29, "density_g_per_cm3": 5.33, "volume_Å3_per_atom": 26.29, "magnetic_order": "none", "dimensions_of_bonding": 3, "is_polar": false, "nearest_neighbours_Å": {"Al–Se": 2.39, "Cd–Se": 2.64, "Ag–Se": 2.66}, "neighbours": {"Ag": "4 Se at 2.66 Å [AgSe₄ tetrahedron, angles 105 to 120°]", "Cd": "4 Se at 2.64 Å [CdSe₄ tetrahedron]", "Al": "4 Se at 2.39 Å [AlSe₄ tetrahedron]", "Se": "1 Al at 2.39 Å, 2 Cd at 2.64 Å and 1 Ag at 2.66 Å"}, "lowest_mixture_of_other_formulas": [{"formula": "CdSe", "space_group": "P6_3mc", "share_of_atoms": 0.5, "formation_energy_eV_per_atom": -0.726, "structure_is_from": "the Materials Project"}, {"formula": "AgAlSe2", "space_group": "I-42d", "share_of_atoms": 0.5, "formation_energy_eV_per_atom": -0.712, "structure_is_from": "the Materials Project"}], "energy_above_that_mixture_meV_per_atom": -1}, "structure": {"cell": {"a": 6.048, "c": 11.497}, "sites": [["Ag", "2a", 0, 0, 0], ["Cd", "4d", 0, 0.5, 0.25], ["Al", "2b", 0, 0, 0.5], ["Se", "8i", 0.2317, 0.2317, 0.3836]], "relaxed_in": "r²SCAN+rVV10", "before_relaxation": {"source": "a calculated one, made by putting other elements into a structure from the Materials Project or the Crystallography Open Database and relaxing it with the learned potential PET-OMat", "space_group": "I-42m", "cell": {"a": 6.124, "c": 11.751}, "sites": [["Ag", "2a", 0, 0, 0], ["Cd", "4d", 0, 0.5, 0.25], ["Al", "2b", 0, 0, 0.5], ["Se", "8i", 0.2318, 0.2318, 0.3841]]}}, "notes_on_the_results": {"notes": ["Through its 4 Se, Ag shares corners with 8 Cd and 4 Al. Through its 4 Se, Cd shares corners with 4 Ag, 4 Cd (Cd–Se–Cd 108°) and 4 Al. Through its 4 Se, Al shares corners with 4 Ag and 8 Cd.", "The relaxed crystal is itself among the listed phases, one from Alexandria.", "No moments survive from a start with parallel spins.", "The band gap is direct, at Γ."]}, "run_times": {"relaxation_and_ground_state": ["The learned potential PET-MAD, first guess at the structure, which DFT may not use (8 atoms): 16 s on 4 vCPUs (Intel Xeon).", "r²SCAN+rVV10 single point, 2 runs (8 atoms): 12 s (200 k-points) and 18 s (75 k-points, spin-polarised) on 4 vCPUs (AMD EPYC).", "r²SCAN+rVV10 relaxation (8 atoms, 75 k-points, 5 steps): 21 s on 4 vCPUs (AMD EPYC).", "r²SCAN+rVV10 single point with band energies, 2 runs (8 atoms, 75 k-points): 8 s (bands at 3 k-points) and 19 s (bands at 49 k-points) on 4 vCPUs (AMD EPYC).", "Together these used 6.3 vCPU-minutes."]}}